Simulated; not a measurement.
{"formula": "CaTe2", "space_group": "Pa-3", "property": "refractive index and optical absorption", "method": {"name": "r²SCAN+rVV10 by independent particles, moved to HSE06's gap, without excitons, local fields, phonons or spin–orbit coupling", "program": "dft", "known_error": "In our tests on 54 crystals with direct gaps over 1.2 eV, it missed the refractive index measured below the gap by 3% on average, while Abbe numbers were about a quarter too high, and absorption near the edge was often only half the measured."}, "notes": ["If p, d or f levels of Te form a band edge, spin–orbit coupling mixes them, which can brighten a weak or forbidden transition, though not one that parity forbids.", "The onsets share the error of HSE06's gap. In our tests on 150 semiconductors to which it gave 1 to 4 eV, HSE06 missed the measured gap by 0.3 eV on average, and was up to about 1 eV too narrow in ionic ones.", "Coordinates of k are in the reciprocal axes of the conventional cell.", "The remaining notes are on the crystal's structure and ground state.", "The gap in r²SCAN+rVV10 is typically 20 to 30% too narrow, by our tests.", "With spin–orbit coupling a gap in r²SCAN+rVV10 is usually too narrow, so it needn't be nearer the real one than the gap without."], "caution": "Some of these results are doubtful; see the notes after them.", "values": {"refractive_index_at_long_wavelengths": 2.52, "electronic_permittivity": 6.36, "refractive_index_at_589_nm": 2.81, "abbe_number": null, "onset_of_direct_absorption_at_1_per_μm_eV": 2.64, "onset_above_band_gap_eV": 0.05, "onset_of_direct_absorption_at_10_per_μm_eV": 2.78, "direct_absorption_at_589_nm_per_μm": 0, "efficiency_of_an_ideal_solar_cell_0.5_μm_thick_by_direct_absorption_percent": 9.5}, "structure": {"cell": {"a": 7.522}, "sites": [["Ca", "4a", 0, 0, 0], ["Te", "8c", 0.3937, 0.3937, 0.3937]], "relaxed_in": "r²SCAN+rVV10", "starting_structure": "a guess, made by putting other elements into another crystal's structure, and relaxing or resizing it with learned potentials"}, "ground_state": {"method": "r²SCAN+rVV10", "program": "dft", "energy_above_hull_meV_per_atom": 86, "magnetic_order": "none"}, "notes_on_the_results": {"notes": ["Every transition is moved up by 0.56 eV, which makes the least direct gap 2.64 eV, as in HSE06. The band gap in HSE06 is 2.59 eV, and without phonons nothing is absorbed between the two.", "The transition across r²SCAN+rVV10's least direct gap, at a point near k = (0.36, 0.14, 0.33), is weak: its Kane energy 2|p|²/m is 0.12 eV, as a mean over polarisations. The first transition at that point whose mean Kane energy is 1 eV or more lies 1.66 eV higher.", "Up to 10 eV, the mean ε₂, smoothed by 0.1 eV, has 5 peaks, of which the lowest in energy and the most prominent are 7.8 at 3.0 eV, 9.5 at 4.3 eV, 12 at 4.9 eV and 7.9 at 6.8 eV.", "The index rises by 0.4178 from 656 to 486 nm, for an Abbe number of 4.3, which doesn't count, since the crystal absorbs at or near those wavelengths.", "Sunlight (AM1.5G) offers 5.2 mA/cm² above the band gap of 2.59 eV, of which a film 500 nm thick on a mirror, with no reflection at its front, absorbs 4.5 by direct transitions. With only the radiative loss of a perfect absorber with that gap, a film's efficiency would be 9.5%.", "Spin–orbit coupling, which is left out, narrows the least direct gap by 0.17 eV, and may move the onsets by as much.", "The remaining notes are on the crystal's structure and ground state.", "Another structure of this formula, one built by analogy with a form of BaTe₂, in space group I4/mcm, lies 40 meV per atom below the crystal."]}, "run_times": {"this_property": ["HSE06 single point with band energies (12 atoms, 3×3×3 k-mesh, bands at 6 k-points): 41 s on 16 vCPUs (Intel Xeon).", "r²SCAN+rVV10 single point with independent-particle optics (12 atoms, 54 k-points, 177 bands, k·p interpolation between the k-points): 30 s on 4 vCPUs (AMD EPYC).", "r²SCAN+rVV10 single point with independent-particle optics (12 atoms, 54 k-points, 1 k-point for the optics, 45 empty bands): 14 s on 4 vCPUs (AMD EPYC).", "Together these used 14 vCPU-minutes."]}}